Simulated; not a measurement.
{"formula": "LiBF4·H2O", "space_group": "Pnna", "property": "core-level shift in X-ray photoemission", "of": {"line": "B 1s", "reference": "ZrB₂, in space group 191"}, "method": {"name": "r²SCAN without spin–orbit coupling, with a core electron taken out of one atom in a supercell of 144 atoms, and the valence electrons relaxed (ΔSCF). Our own script subtracts the reference crystal's result", "program": "VASP 6.6.1, with our DFT code and pydefect 0.10.1 for a charged supercell's images", "known_error": "In our tests on 16 lines of oxides with a gap, 11 shifts were 0.4 to 1.5 eV above the measured ones, by 1.1 on average, and the others, which were Ti's and those of the narrow-gap Bi₂O₂Se, were up to 0.8 below them."}, "notes": ["The hole leaves the supercell charged. The screening part includes a correction of +0.97 eV for its periodic images, with the electrons' permittivity of 1.8 to 1.9 that our DFT code gives in r²SCAN.", "Counted from the valence band's top, as the known error's measurements of such crystals are too, a shift tells as much of that top as of the atom's charge. Counted from the Fermi level, as most spectra are, the line would lie higher by up to that top's real distance from the conduction band. The top is r²SCAN's, whose error differs between kinds of state, so a small shift between two crystals with unlike tops may be the functional's.", "A positive shift is a higher binding energy than the reference's. The initial-state part is from the level's depth in the ground state, and the screening part is positive where the hole is screened less well than in the reference. Satellites, vibrations and surfaces are left out.", "The level's depth is from the crystal's own cell, and the screening part from two runs of the supercell with the same settings, with the hole and without. There the hole's atom is a species of its own, and the others may have softer PAW files.", "The reference was calculated at its measured structure.", "The remaining notes are on the crystal's structure and ground state.", "The gap in r²SCAN is typically 20 to 30% too narrow, by our tests."], "structure": {"cell": {"a": 10.081, "b": 13.215, "c": 5.045}, "sites": [["Li", "4c", 0.25, 0, 0.0344], ["Li", "4d", 0.1315, 0.25, 0.25], ["H", "8e", 0.0314, 0.0999, 0.0305], ["H", "8e", 0.1234, 0.1465, 0.8222], ["B", "8e", 0.1284, 0.6252, 0.982], ["O", "8e", 0.1213, 0.1239, 0.0046], ["F", "8e", 0.0144, 0.6854, 0.9909], ["F", "8e", 0.127, 0.5573, 0.1945], ["F", "8e", 0.1302, 0.5713, 0.7416], ["F", "8e", 0.2419, 0.6862, 0.9959]], "relaxed_in": "r²SCAN", "starting_structure": "a calculated one from the Materials Project"}, "values": {"binding_energy_from_the_valence_band_top_eV": 190.97, "binding_energy_shift_eV": 3.07, "initial_state_part_eV": -1.44, "screening_part_eV": 4.51, "counted_from": "the valence band's top", "reference_counted_from": "the Fermi level"}, "ground_state": {"method": "r²SCAN", "program": "our DFT code", "energy_above_hull_meV_per_atom": 0, "magnetic_order": "none"}, "run_times": {"this_property": ["Our DFT code, r²SCAN DFPT permittivity and Born charges with their ground state (72 atoms, 16 k-points, further k-points of its own for the field's response): 40 s on 16 vCPUs (AMD EPYC).", "pydefect, image-charge correction: 1 s on 4 vCPUs (Intel Xeon).", "Its runs, timed or not, include those on its reference."]}}